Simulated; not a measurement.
{"formula": "Mg6ZnFeO8", "space_group": "P4/mmm", "property": "altermagnetism and spin splitting", "method": {"name": "r²SCAN+U (U = 2.5 eV on Fe)", "program": "dft", "known_error": "Its classing of a given order agreed with a second analysis for all 137 antiferromagnets in our tests, so it is as sure as the calculated order and structure."}, "notes": ["In the calculated order, spins are opposed in all of the Fe–Fe pairs at 4.23 Å and in none at 5.98 Å. The real crystal's pattern can be another.", "The remaining notes are on the crystal's structure and ground state.", "In our tests on oxides, the gap in r²SCAN with a U missed measured ones by 0.5 eV on average, and was about as often too wide as too narrow.", "r²SCAN+U can choose the wrong magnetic order, or give one to a crystal that really has none."], "caution": "The crystal's structure or ground state is in some doubt; see the notes after the results.", "structure": {"cell": {"a": 4.229, "c": 8.487}, "sites": [["Mg", "1a", 0, 0, 0], ["Mg", "1c", 0.5, 0.5, 0], ["Mg", "4i", 0, 0.5, 0.249], ["Zn", "1b", 0, 0, 0.5], ["Fe", "1d", 0.5, 0.5, 0.5], ["O", "2e", 0, 0.5, 0.5], ["O", "2f", 0, 0.5, 0], ["O", "2g", 0, 0, 0.2482], ["O", "2h", 0.5, 0.5, 0.2439]], "relaxed_in": "r²SCAN+U (U = 2.5 eV on Fe)", "starting_structure": "a calculated one from the Materials Project"}, "values": {"is_altermagnet": false, "largest_spin_moment_within_a_sphere_μB": 3.43}, "ground_state": {"method": "r²SCAN+U", "program": "dft", "energy_above_hull_meV_per_atom": 21, "magnetic_order": "antiferromagnetic"}, "notes_on_the_results": {"notes": ["It isn't an altermagnet, since a translation takes one spin's atoms to the other's, which makes the two spins' bands the same at every k-point. None of the orders that were searched is one.", "The remaining notes are on the crystal's structure and ground state.", "The lowest calculated mixture of competing phases rests on the fitted energy of Fe, with which that metal's compounds are usually off by 0.1 eV for each of its atoms, and seldom by over 0.3. Alloys and other metal-rich compounds of Fe are left out in r²SCAN+U, and one of them might lower the mixture."]}}